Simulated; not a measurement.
{"formula": "RbLiZnSe2", "space_group": "I-4m2", "property": "effective masses", "method": {"name": "r²SCAN without spin–orbit coupling or phonons, as the bare bands' conductivity masses, averaged over each edge's carriers at 300 K", "program": "The DFT code and BoltzTraP2 26.3.1", "known_error": "In our tests against HSE06 with spin–orbit coupling, r²SCAN's mean masses were 8% off for the electrons of 12 semiconductors and 13% off for the holes of nine, which were mostly too light."}, "notes": ["A carrier's mass is the harmonic mean over directions.", "The distance to the next band is the least at one k-point, among the states within 0.1 eV of the edge.", "Spin–orbit coupling splits a degenerate valence top, and can make the holes' density-of-states mass lighter.", "The remaining notes are on the crystal's structure and ground state.", "The gap in r²SCAN is typically 20 to 30% too narrow, by our tests."], "structure": {"cell": {"a": 4.15, "c": 14.156}, "sites": [["Rb", "2a", 0, 0, 0], ["Li", "2c", 0, 0.5, 0.25], ["Zn", "2d", 0, 0.5, 0.75], ["Se", "4e", 0, 0, 0.3508]], "relaxed_in": "r²SCAN", "starting_structure": "a calculated one from the Open Quantum Materials Database"}, "values": {"electron_mass_mₑ": 0.23, "electron_masses_by_direction_mₑ": {"in the ab plane": 0.22, "along c": 0.26}, "electron_density_of_states_mass_mₑ": 0.22, "effective_density_of_conduction_states_at_300_K_per_cm3": 2.7e+18, "conduction_bottom_at": "Γ", "distance_to_the_next_conduction_band_eV": 1.4, "hole_mass_mₑ": 1.5, "hole_masses_by_direction_mₑ": {"in the ab plane": 1.1, "along c": 3.7}, "hole_density_of_states_mass_mₑ": 6.1, "effective_density_of_valence_states_at_300_K_per_cm3": 3.7e+20, "valence_top_at": "Γ", "distance_to_the_next_valence_band_eV": 0.0}, "ground_state": {"method": "r²SCAN", "program": "dft", "energy_above_hull_meV_per_atom": 0, "magnetic_order": "none"}, "notes_on_the_results": {"notes": ["Two bands meet at the valence top, to within 5 meV."]}, "run_times": {"this_property": ["r²SCAN single point with band energies, 7 runs (5 atoms, 72 k-points): from 5 s (bands at 1 k-point) to 21 s (bands at 320 k-points) on 4 vCPUs (Intel Xeon), summing to 98 s.", "BoltzTraP2, band interpolation and Boltzmann transport (5 atoms, 4 bands, 713 irreducible k-points): 26 s on 4 vCPUs (AMD EPYC).", "Together these used 8.3 vCPU-minutes."]}}